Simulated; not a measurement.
{"formula": "Zr2Ir2SbAs", "space_group": "Pm", "property": "Bader charges", "method": {"name": "r²SCAN, with Bader's analysis of the density", "program": "our DFT code", "known_error": "In our tests on over 100 crystals, our DFT code's and VASP's mean charges of an element differed by 0.01 e in the median, and by about 0.3 e at most, in perchlorates, where our DFT code's match a calculation with all the electrons."}, "notes": ["Sites are numbered by element in the order of the structure's list, and are given only where an element's atoms differ by 0.05 e or more.", "A Bader charge is not an oxidation state: in a salt it's usually smaller, and in an alloy it also counts how the atoms share the space.", "Our own script averages the atoms' charges, and gives any maximum of the density on a bond between two like atoms of a non-metal or metalloid to those atoms.", "The values leave out spin–orbit coupling.", "The remaining notes are on the crystal's structure and ground state.", "With spin–orbit coupling a gap in r²SCAN is usually too narrow, so it needn't be nearer the real one than the gap without."], "caution": "The crystal's structure or ground state is in some doubt; see the notes after the results.", "structure": {"cell": {"a": 10.792, "b": 4.408, "c": 10.792, "beta": 109.49}, "sites": [["Zr", "1a", 0, 0, 0], ["Zr", "1a", 0.2422, 0, 0.7452], ["Zr", "1a", 0.4895, 0, 0.4944], ["Zr", "1a", 0.7377, 0, 0.2504], ["Zr", "1b", 0.1228, 0.5, 0.3727], ["Zr", "1b", 0.3662, 0.5, 0.1248], ["Zr", "1b", 0.6126, 0.5, 0.8677], ["Zr", "1b", 0.8681, 0.5, 0.6249], ["Ir", "1a", 0.2448, 0, 0.4961], ["Ir", "1a", 0.4899, 0, 0.2494], ["Ir", "1a", 0.7418, 0, 0.9972], ["Ir", "1a", 0.9963, 0, 0.7514], ["Ir", "1b", 0.122, 0.5, 0.1243], ["Ir", "1b", 0.363, 0.5, 0.8688], ["Ir", "1b", 0.6135, 0.5, 0.6179], ["Ir", "1b", 0.864, 0.5, 0.3739], ["Sb", "1a", 0.4904, 0, 0.9969], ["Sb", "1a", 0.7422, 0, 0.7473], ["Sb", "1a", 0.9925, 0, 0.4972], ["Sb", "1b", 0.867, 0.5, 0.1228], ["As", "1a", 0.2443, 0, 0.2484], ["As", "1b", 0.1196, 0.5, 0.8727], ["As", "1b", 0.3671, 0.5, 0.6207], ["As", "1b", 0.6158, 0.5, 0.3738]], "relaxed_in": "r²SCAN", "starting_structure": "a calculated one from the Open Quantum Materials Database"}, "values": {"mean_charges_e": {"Zr": 1.73, "Ir": -1.5, "Sb": -0.02, "As": -0.44}, "charges_of_unlike_sites_e": {"Ir1": -1.41, "Ir2": -1.41, "Ir3": -1.69, "Ir4": -1.5, "Ir5": -1.41, "Ir6": -1.49, "Ir7": -1.49, "Ir8": -1.59}, "mean_basin_volumes_Å3": {"Zr": 14.1, "Ir": 24.0, "Sb": 23.5, "As": 21.3}}, "ground_state": {"method": "r²SCAN", "program": "our DFT code", "energy_above_hull_meV_per_atom": 16, "magnetic_order": "none"}, "notes_on_the_results": {"notes": ["The remaining notes are on the crystal's structure and ground state.", "The ground state's band edges weren't searched for again with spin–orbit coupling, so its gap with that may be too wide.", "Without spin–orbit coupling, a narrow gap in r²SCAN of a compound of Sb, Te, Hg or Tl can be too wide as well as too narrow."]}, "run_times": {"this_property": ["Our DFT code, r²SCAN single point with Bader charges (24 atoms, 84 k-points): 37 s on 16 vCPUs (AMD EPYC)."]}}